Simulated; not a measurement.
{"formula": "CrCoP2", "space_group": "P2_1/m", "property": "altermagnetism and spin splitting", "method": {"name": "r²SCAN", "program": "dft", "known_error": "Its classing of a given order agreed with a second analysis for all 137 antiferromagnets in our tests, so it is as sure as the calculated order and structure."}, "notes": ["These values belong to the calculated collinear order, which may well not be the real one, and another order would have others.", "In the calculated order, spins are opposed in all of the Cr–Cr pairs at 3.10 Å and in none at 3.43 Å. The real crystal's pattern can be another.", "The remaining notes are on the crystal's structure and ground state.", "r²SCAN puts the magnetic metals Cr, Fe and Co too low in energy beside many of their compounds, so one that has been made can seem unstable, most of all where that element is among its competing phases.", "r²SCAN can give a metal moments that are too large, or that the real one lacks, and can choose the wrong order."], "caution": "The crystal's structure or ground state is in some doubt; see the notes after the results.", "structure": {"cell": {"a": 5.099, "b": 3.435, "c": 5.904, "beta": 89.89}, "sites": [["Cr", "2e", 0.002, 0.25, 0.219], ["Co", "2e", 0.5046, 0.25, 0.2636], ["P", "2e", 0.2489, 0.25, 0.5827], ["P", "2e", 0.6944, 0.25, 0.9144]], "relaxed_in": "r²SCAN", "starting_structure": "a calculated one from the Open Quantum Materials Database"}, "values": {"is_altermagnet": false, "largest_spin_moment_within_a_sphere_μB": 2.49}, "ground_state": {"method": "r²SCAN", "program": "dft", "energy_above_hull_meV_per_atom": 58, "magnetic_order": "antiferromagnetic"}, "notes_on_the_results": {"notes": ["It isn't an altermagnet, since a translation takes one spin's atoms to the other's, which makes the two spins' bands the same at every k-point. None of the orders that were searched is one.", "The remaining notes are on the crystal's structure and ground state.", "Another structure of this formula, one built by analogy with a form of MnCoP₂, in space group Pmc2_1, lies 25 meV per atom below the crystal."]}}